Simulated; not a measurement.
{"formula": "AgSn2Te4", "space_group": "R-3m", "property": "one free layer's structure and bands, and the energy to peel it off the crystal", "method": {"name": "r²SCAN+rVV10", "program": "dft", "known_error": "In our tests its exfoliation energies lay within the wide scatter of measurements for three crystals and 35% under the one measurement for a fourth, and of gapless layers only graphene has been compared, whose work function it put 0.3 eV too low."}, "notes": ["The layer's values leave out spin–orbit coupling.", "The shortest contact between the crystal's layers is Te–Te.", "The layer was relaxed with about 14 Å of vacuum between its images, keeping its symmetry, and wasn't tested for distortions or unstable vibrations. Its cell is converged to about 0.3% by its stress, with any steps made between relaxations in fixed cells.", "The space group and the ground state are the bulk crystal's, as are the sizes of the errors in the later notes, though their warnings about the method hold for the layer too."], "values": {"exfoliation_energy_meV_per_Å2": 19.8, "exfoliation_energy_meV_per_atom": 43, "layer_band_gap_eV": 0.0, "layer_states_at_fermi_level_per_eV_per_atom": 0.28, "layer_work_function_eV": 5.13, "layer_magnetic_order": "none", "layer_thickness_between_outermost_nuclei_Å": 10.43, "layer_strain_when_freed_percent": -0.5, "layer_spacing_in_the_crystal_Å": 13.47, "shortest_contact_between_layers_Å": 3.92}, "structure": {"free_layer": {"layer_group_in_its_standard_setting": "p-3m1", "cell": {"a": 4.188, "b": 4.188, "gamma": 120.0}, "columns": ["element", "x", "y", "height_Å"], "atoms": [["Ag", 0.0, 0.0, 0.0], ["Sn", 0.6667, 0.3333, -3.552], ["Sn", 0.3333, 0.6667, 3.552], ["Te", 0.0, 0.0, -5.216], ["Te", 0.3333, 0.6667, -1.655], ["Te", 0.6667, 0.3333, 1.655], ["Te", 0.0, 0.0, 5.216]], "relaxed_in": "r²SCAN+rVV10"}, "bulk_crystal": {"cell": {"a": 4.207, "c": 40.416}, "sites": [["Ag", "3a", 0, 0, 0], ["Sn", "6c", 0, 0, 0.4207], ["Te", "6c", 0, 0, 0.1286], ["Te", "6c", 0, 0, 0.2929]], "relaxed_in": "r²SCAN+rVV10", "starting_structure": "a calculated one from the Alexandria database"}}, "ground_state": {"method": "r²SCAN+rVV10", "program": "dft", "energy_above_hull_meV_per_atom": 4, "magnetic_order": "none"}, "run_times": {"this_property": ["r²SCAN+rVV10 single point, 6 runs (7 atoms): from 5 s (169 k-points, spin-polarised, cell with vacuum) to 23 s (845 k-points) on 16 vCPUs (AMD EPYC), summing to 86 s.", "r²SCAN+rVV10 single point, 2 runs (7 atoms, 169 k-points, cell with vacuum): 12 to 14 s each on 4 vCPUs (AMD EPYC).", "r²SCAN+rVV10 relaxation in a fixed cell, 3 runs (7 atoms, 169 k-points, cell with vacuum): from 7 s (4 steps) to 10 s (5 steps) on 16 vCPUs (AMD EPYC), summing to 24 s.", "r²SCAN+rVV10 single point with band energies (7 atoms, 169 k-points, bands at 100 k-points, cell with vacuum): 12 s on 16 vCPUs (AMD EPYC).", "Together these used 34 vCPU-minutes."]}}